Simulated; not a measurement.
{"formula": "MoS2", "space_group": "P6_3/mmc", "property": "electronic permittivity and Born charges", "method": {"name": "HSE06 perturbation theory, with the ions held, on the structure from r²SCAN+rVV10", "program": "dft", "known_error": "In our tests of HSE06 on 19 crystals without moments, the electronic permittivity was typically 2% from the measured one, and at worst 35% too low."}, "notes": ["The indices and the reflectance, at normal incidence, hold well below the gap and above the vibrations, and the polarisability is by Clausius and Mossotti's relation. A single permittivity is a mean over directions, and the single index and the reflectance follow from the mean electronic permittivity. The principal indices are listed lowest first, and the birefringence is their spread.", "Tensors have x along a and y in the plane of a and b, and a Born tensor is that of the atom at its site's listed position, with a row for each direction of the field.", "The structure's stability wasn't tested in HSE06.", "The remaining notes are on the crystal's structure and ground state.", "A crystal with this formula and space group has been made, but this one began from another, predicted structure, and needn't have the same arrangement of atoms.", "The gap in r²SCAN+rVV10 is typically 20 to 30% too narrow, by our tests."], "caution": "Some of these results are doubtful; see the notes after them.", "values": {"electronic_permittivity": 10.0, "refractive_index": 3.17, "principal_refractive_indices": [1.994, 3.613, 3.613], "birefringence": 1.619, "reflectance_below_the_gap": 0.27, "electronic_polarisability_Å3_per_formula_unit": 10.6, "electronic_permittivity_tensor": [[13.1, 0, 0], [0, 13.1, 0], [0, 0, 3.98]], "born_charges_e": [{"site": "Mo", "mean": -0.76, "tensor": [[-0.99, 0, 0], [0, -0.99, 0], [0, 0, -0.29]]}, {"site": "S", "mean": 0.38, "tensor": [[0.49, 0, 0], [0, 0.49, 0], [0, 0, 0.15]]}]}, "measured": ["Measured: electronic permittivity 6.25 (2H, single crystal, along c, 298 K, infrared reflectance).", "Measured: refractive index 4.7 (hexagonal, at 589 nm, single value for anisotropic crystal).", "Measured: refractive index 4.7 (molybdenite, at 589.3 nm).", "Measured: size of the birefringence 1.34 (layered, uniaxial, at 1550 nm, optically negative, spectroscopic ellipsometry)."], "structure": {"cell": {"a": 3.171, "c": 13.567}, "sites": [["Mo", "2c", "1/3", "2/3", 0.25], ["S", "4e", 0, 0, 0.1353]], "relaxed_in": "r²SCAN+rVV10", "starting_structure": "a calculated one from the Alexandria database"}, "ground_state": {"method": "r²SCAN+rVV10", "program": "dft", "energy_above_hull_meV_per_atom": 24, "magnetic_order": "none"}, "notes_on_the_results": {"notes": ["Where the gap without exact exchange is narrow or closed, as it is here, HSE06's electronic permittivity can be far off.", "The remaining notes are on the crystal's structure and ground state.", "The crystal lies 24 meV per atom above another structure of this formula, a measured one (COD 1531960) in space group P6_3/mmc too but with its atoms arranged differently."]}, "run_times": {"this_property": ["HSE06 single point (6 atoms, 72 k-points): 7 s on 16 vCPUs (AMD EPYC).", "HSE06 DFPT permittivity and Born charges with their ground state (6 atoms, 72 k-points, 128-point k-mesh for the field's response in a reduced basis, 784-point k-mesh for the sum of the electric susceptibility, 16-point k-mesh for the exact exchange in that response): 6.9 min on 16 vCPUs (AMD EPYC).", "Together these used 1.9 vCPU-hours."]}}